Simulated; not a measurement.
{"formula": "Ti2PdPt", "space_group": "Cmmm", "property": "a calculation that gave no result", "of": {"calculation": "magnetocrystalline anisotropy", "settings": {"functional": "r2SCAN", "self-consistent": false}}, "method": {"name": "magnetocrystalline anisotropy, for the crystal as relaxed in r²SCAN", "program": "dft"}, "notes": ["The remaining notes are on the crystal's structure and ground state.", "r²SCAN can give a metal moments that are too large, or that the real one lacks, and can choose the wrong order."], "structure": {"cell": {"a": 5.658, "b": 7.695, "c": 2.829}, "sites": [["Ti", "4e", 0.25, 0.25, 0], ["Pd", "2c", 0.5, 0, 0.5], ["Pt", "2d", 0, 0, 0.5]], "relaxed_in": "r²SCAN", "starting_structure": "a calculated one from the Alexandria database"}, "ground_state": {"method": "r²SCAN", "program": "dft", "energy_above_hull_meV_per_atom": 24, "magnetic_order": "antiferromagnetic"}, "notes_on_the_results": {"notes": ["The anisotropy is not settled, since the spins' response to spin–orbit coupling could not be solved."]}, "run_times": {"this_calculation": ["r²SCAN single point with force-theorem magnetic anisotropy, stopped by an error (8 atoms, 455 k-points, spin-polarised): 75 s on 16 vCPUs (Intel Xeon)."]}}